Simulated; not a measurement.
{"formula": "Ba2CaF6", "space_group": "Immm", "property": "Bader charges", "method": {"name": "r²SCAN, with Bader's analysis of the density", "program": "our DFT code", "known_error": "In our tests on over 100 crystals, our DFT code's and VASP's mean charges of an element differed by 0.01 e in the median, and by about 0.3 e at most, in perchlorates, where our DFT code's match a calculation with all the electrons."}, "notes": ["A Bader charge is not an oxidation state: in a salt it's usually smaller, and in an alloy it also counts how the atoms share the space.", "Our own script averages the atoms' charges, and gives any maximum of the density on a bond between two like atoms of a non-metal or metalloid to those atoms.", "The remaining notes are on the crystal's structure and ground state.", "The gap of a halide in r²SCAN is typically 25 to 35% too narrow, by our tests."], "values": {"mean_charges_e": {"Ba": 1.71, "Ca": 1.72, "F": -0.86}, "mean_basin_volumes_Å3": {"Ba": 23.7, "Ca": 12.2, "F": 15.9}}, "structure": {"cell": {"a": 4.219, "b": 5.993, "c": 12.493}, "sites": [["Ba", "4i", 0, 0, 0.3368], ["Ca", "2a", 0, 0, 0], ["F", "4h", 0, 0.278, 0.5], ["F", "8l", 0, 0.2347, 0.1536]], "relaxed_in": "r²SCAN", "starting_structure": "a calculated one from the Alexandria database"}, "ground_state": {"method": "r²SCAN", "program": "our DFT code", "energy_above_hull_meV_per_atom": 43, "magnetic_order": "none"}, "run_times": {"this_property": ["Our DFT code, r²SCAN single point with Bader charges (9 atoms, 243 k-points): 12 s on 4 vCPUs (AMD EPYC)."]}}